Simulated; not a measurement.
{"formula": "VRhPd", "space_group": "Cmcm", "property": "electric field gradients and quadrupole couplings", "method": {"name": "r²SCAN", "program": "our DFT code", "known_error": "In our tests on 74 crystals, none a known magnet or with a U, 83 quadrupole couplings lay typically 10% from the measured ones, but small ones can be far off, and in four salts with nearly degenerate d orbitals Fe's Mössbauer splittings were mostly 1.6 to 3 times too large."}, "notes": ["The gradients are for atoms at rest. Vzz is the tensor's principal value of largest size. A coupling is the size of eQVzz/h, for the isotope's tabulated quadrupole moment Q (Stone, IAEA, INDC(NDS)-0833, 2021).", "The gradient at Pd is what is left of large parts that cancel. In our repeats of gradients over 0.3 × 10²¹ V/m² that passed our other checks, our DFT code's and VASP's sizes differed by over a quarter at 3 of 36 sites of Pd and 12 of 55 of Pt.", "The gradients are those of the magnetic state, whose order, uneven filling of the orbitals or slight distortion can give a site a gradient or an asymmetry that the structure's symmetry forbids. Where it makes a site's atoms differ, the largest is given. An NQR line leaves out the hyperfine field of that order, which would split it.", "The remaining notes are on the crystal's structure and ground state.", "r²SCAN can give a metal moments that are too large, or that the real one lacks, and can choose the wrong order."], "caution": "Some of these results are doubtful; see the notes after them.", "values": {"sites": {"V": {"Vzz_1e21_V_per_m2": 0.58, "asymmetry": 0.14, "Vzz_axis": "along b", "isotope": "51V", "quadrupole_coupling_size_MHz": 0.725, "highest_NQR_line_MHz": 0.155}, "Rh": {"Vzz_1e21_V_per_m2": -2.45, "asymmetry": 0.61}, "Pd": {"Vzz_1e21_V_per_m2": 6.55, "asymmetry": 0.39, "isotope": "105Pd", "quadrupole_coupling_size_MHz": 105, "highest_NQR_line_MHz": 30.5}}}, "structure": {"cell": {"a": 2.783, "b": 13.829, "c": 4.331}, "sites": [["V", "4c", 0, 0.1034, 0.25], ["Rh", "4c", 0, 0.443, 0.25], ["Pd", "4c", 0, 0.7715, 0.25]], "relaxed_in": "r²SCAN", "starting_structure": "a calculated one from the Alexandria database"}, "ground_state": {"method": "r²SCAN", "program": "our DFT code", "energy_above_hull_meV_per_atom": 34, "magnetic_order": "antiferromagnetic"}, "notes_on_the_results": {"notes": ["By Löwdin's projections, V's d orbitals hold 3.79 electrons, and dxy + dx²−y² − (dxz + dyz)/2 − dz² is +0.08, with z along the axis of Vzz. These counts move charge from anions to cations, so they compare only between sites with like neighbours, and to about 0.03 electron. A positive imbalance makes Vzz more positive, but uneven p orbitals, which aren't counted, often outweigh it.", "At Rh and Pd, a coarser mesh of k-points may change the gradient by up to a quarter, or by 0.04 × 10²¹ V/m² where it is small."]}, "run_times": {"this_property": ["Our DFT code, r²SCAN single point with electric field gradients, 2 runs (12 atoms, spin-polarised): 26 s (540 k-points) and 55 s (1,122 k-points) on 16 vCPUs (AMD EPYC).", "Our DFT code, r²SCAN single point (12 atoms, 768 k-points, spin-polarised): 41 s on 16 vCPUs (AMD EPYC).", "Together these used 33 vCPU-minutes."]}}